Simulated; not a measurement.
{"formula": "Ba4AuIn", "space_group": "C2/c", "property": "electric field gradients and quadrupole couplings", "method": {"name": "r²SCAN", "program": "dft", "known_error": "In our tests on 74 crystals, none a known magnet or with a U, 83 quadrupole couplings lay typically 10% from the measured ones, but small ones can be far off, and in four salts with nearly degenerate d orbitals Fe's Mössbauer splittings were mostly 1.6 to 3 times too large."}, "notes": ["The gradients are for atoms at rest. Vzz is the tensor's principal value of largest size. A coupling is the size of eQVzz/h, for the isotope's tabulated quadrupole moment Q (Stone, IAEA, INDC(NDS)-0833, 2021). A site's number counts its element's sites in the structure's order. The gradients are calculated with harder PAW data than usual, which can change the gradients at elements other than Au by about a tenth.", "Spin–orbit coupling is left out, which can move the gradients at and beside Au and In. In our tests it moved some heavy elements' by next to nothing, and Bi's in Bi₂Se₃ by over half.", "The remaining notes are on the crystal's structure and ground state.", "r²SCAN can give a metal moments that are too large, or that the real one lacks, and can choose the wrong order."], "caution": "Some of these results are doubtful; see the notes after them.", "structure": {"cell": {"a": 10.747, "b": 15.801, "c": 7.766, "beta": 124.08}, "sites": [["Ba", "8f", 0.1197, 0.1794, 0.0889], ["Ba", "8f", 0.2078, 0.4415, 0.2873], ["Au", "4e", 0, -0.0007, 0.25], ["In", "4e", 0, 0.6333, 0.25]], "relaxed_in": "r²SCAN", "starting_structure": "a calculated one from the Alexandria database"}, "values": {"sites": {"Ba1": {"Vzz_1e21_V_per_m2": 4.46, "asymmetry": 0.9, "isotope": "137Ba", "quadrupole_coupling_size_MHz": 25.5, "highest_NQR_line_MHz": 14.3}, "Ba2": {"Vzz_1e21_V_per_m2": -7.3, "asymmetry": 0.94, "isotope": "137Ba", "quadrupole_coupling_size_MHz": 41.7, "highest_NQR_line_MHz": 23.7}, "In": {"Vzz_1e21_V_per_m2": 8.64, "asymmetry": 0.52, "isotope": "115In", "quadrupole_coupling_size_MHz": 161, "highest_NQR_line_MHz": 26.3}}}, "ground_state": {"method": "r²SCAN", "program": "dft", "energy_above_hull_meV_per_atom": 55, "magnetic_order": "ferromagnetic", "kind_of_order_is_decided_in_this_method": false}, "notes_on_the_results": {"notes": ["The run for the nuclei lost most of the crystal's weak moments, so its values aren't those of the magnetic state.", "At Au, a coarser mesh of k-points changes the gradient by 16%.", "By Löwdin's projections, Au's d orbitals hold 9.71 electrons, and dxy + dx²−y² − (dxz + dyz)/2 − dz² is +0.01, with z along the axis of Vzz. These counts move charge from anions to cations, so they compare only between sites with like neighbours, and to about 0.03 electron. A positive imbalance makes Vzz more positive, but uneven p orbitals, which aren't counted, often outweigh it.", "At Ba1, Ba2 and In, a coarser mesh of k-points may change the gradient by up to a quarter, or by 0.04 × 10²¹ V/m² where it is small.", "Where the asymmetry is near 1, Vzz's sign and axis say little.", "The remaining notes are on the crystal's structure and ground state.", "The magnetic order is undecided, since a rougher run with opposed spins, which are slight within the atomic spheres, ended near or below parallel spins and wasn't followed up."]}, "run_times": {"this_property": ["r²SCAN single point with electric field gradients (12 atoms, 320 k-points, spin-polarised, 800 eV cutoff): 46 min on 32 vCPUs (Intel Xeon).", "r²SCAN single point with electric field gradients (12 atoms, 160 k-points, spin-polarised, 800 eV cutoff): 4.6 min on 16 vCPUs (AMD EPYC).", "r²SCAN single point with electric field gradients, with its SCF unconverged (12 atoms, 160 k-points, spin-polarised, 800 eV cutoff): 9.3 min on 16 vCPUs (AMD EPYC).", "r²SCAN single point (12 atoms, 168 k-points, spin-polarised): 11 min on 16 vCPUs (AMD EPYC).", "Together these used 31 vCPU-hours."]}}